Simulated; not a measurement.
{"formula": "Ca4Ag3In", "space_group": "Pmm2", "property": "electric field gradients and quadrupole couplings", "method": {"name": "r²SCAN", "program": "dft", "known_error": "In our tests on 74 crystals, 83 quadrupole couplings of various elements lay typically 10% from the measured ones, and within 25% four times in five, though small ones can be far off."}, "notes": ["The gradients are for atoms at rest. Vzz is the tensor's principal value of largest size. A coupling is the size of eQVzz/h, for the isotope's tabulated quadrupole moment Q (Stone, IAEA, INDC(NDS)-0833, 2021). A site's number counts its element's sites in the structure's order.", "Spin–orbit coupling is left out, which can move the gradients at and beside In. In our tests it moved some heavy elements' by next to nothing, and Bi's in Bi₂Se₃ by over half."], "caution": "Some of these results are doubtful; see the notes after them.", "structure": {"cell": {"a": 4.058, "b": 4.768, "c": 11.445}, "sites": [["Ca", "1a", 0, 0, 0], ["Ca", "1b", 0, 0.5, 0.2974], ["Ca", "1c", 0.5, 0, 0.5058], ["Ca", "1d", 0.5, 0.5, 0.7839], ["Ag", "1a", 0, 0, 0.7158], ["Ag", "1b", 0, 0.5, 0.5753], ["Ag", "1c", 0.5, 0, 0.2196], ["In", "1d", 0.5, 0.5, 0.0739]], "relaxed_in": "r²SCAN", "starting_structure": "a calculated one from the Alexandria database"}, "values": {"sites": {"Ca1": {"Vzz_1e21_V_per_m2": 0.87, "asymmetry": 0.29, "isotope": "43Ca", "quadrupole_coupling_size_MHz": 0.854, "highest_NQR_line_MHz": 0.182}, "Ca2": {"Vzz_1e21_V_per_m2": 0.09, "asymmetry": 0.75, "isotope": "43Ca", "quadrupole_coupling_size_MHz": 0.092, "highest_NQR_line_MHz": 0.019}, "Ca3": {"Vzz_1e21_V_per_m2": -0.32, "asymmetry": 0.44, "isotope": "43Ca", "quadrupole_coupling_size_MHz": 0.315, "highest_NQR_line_MHz": 0.066}, "Ca4": {"Vzz_1e21_V_per_m2": -0.59, "asymmetry": 0.11, "isotope": "43Ca", "quadrupole_coupling_size_MHz": 0.582, "highest_NQR_line_MHz": 0.124}, "Ag1": {"Vzz_1e21_V_per_m2": -5.59, "asymmetry": 0.8}, "Ag2": {"Vzz_1e21_V_per_m2": -4.6, "asymmetry": 0.93}, "Ag3": {"Vzz_1e21_V_per_m2": 8.44, "asymmetry": 0.84}, "In": {"Vzz_1e21_V_per_m2": 10.9, "asymmetry": 0.03, "Vzz_axis": "along a", "isotope": "115In", "quadrupole_coupling_size_MHz": 204, "highest_NQR_line_MHz": 33.9}}}, "ground_state": {"method": "r²SCAN", "program": "dft", "energy_above_hull_meV_per_atom": 28, "magnetic_order": "none"}, "notes_on_the_results": {"notes": ["By Löwdin's projections, In's p orbital along the axis of Vzz holds 0.80 electrons, and the two across it 1.01 each on average. These counts move charge from anions to cations, so they compare only between sites with like neighbours, and to about 0.03 electron. In our tests such counts followed large changes of a gradient, but not always those of about 10%.", "At Ca1, Ca2, Ca3, Ca4, Ag1, Ag2 and Ag3, a coarser mesh of k-points may change the gradient by up to a quarter, or by 0.04 × 10²¹ V/m² where it is small.", "Where the asymmetry is near 1, Vzz's sign and axis say little.", "The remaining notes are on the crystal's structure and ground state.", "Another structure of this formula, one from Alexandria in space group R-3m, lies 10 meV per atom below the crystal."]}, "run_times": {"this_property": ["r²SCAN single point with electric field gradients, 2 runs (8 atoms): 22 s (864 k-points) and 32 s (1,680 k-points) on 16 vCPUs.", "r²SCAN single point (8 atoms, 432 k-points): 42 s on 4 vCPUs (AMD EPYC).", "Together these used 17 vCPU-minutes."]}}